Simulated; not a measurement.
{"formula": "Cu2NiO4", "space_group": "C2/c", "property": "relaxed structure and formation energy", "method": {"name": "r²SCAN+U (U = 3 eV on Cu and 2.4 eV on Ni)", "program": "dft", "known_error": "On oxides, oxysalts and halides of mono- and divalent Cu in our tests, each left out of the fit of its elements' energies, it missed measured formation enthalpies by 0.02 eV per atom on average. Its competing phases and elements may have used one too. Put on one zero, their energies agreed within 0.13 meV per atom in nine of ten, but about one magnetic run in fifty ended in another state."}, "notes": ["A learned potential took the relaxation's first steps, and DFT finished it. No distortion of lower symmetry was looked for, except any that an order of spins or orbitals brings, so the crystal may be unstable against one.", "The hull is built from a list of measured and predicted phases of these elements, in the same method. Most of those were relaxed by a learned potential and then loosely by DFT, which in a few left the potential's cell as it was.", "The energies of the metals with a U, and of O₂, F₂ and Cl₂, each have a shift that is fitted to measured formation enthalpies.", "A label such as Cu1 counts that element's sites, in the structure's order.", "The formation energy is relative to Cu's fitted energy, Ni's fitted energy and O₂'s fitted energy.", "The relaxed crystal is itself among the listed phases, one from the Materials Project.", "Its gap is called direct or indirect in the zone of the magnetic cell, which is twice as large as the crystal's primitive cell and folds its bands.", "In our tests on oxides of divalent Mn or Ni, the gap in r²SCAN with a U was mostly too narrow, by up to 1.8 eV.", "r²SCAN+U can choose the wrong magnetic order, or give one to a crystal that really has none."], "caution": "Some of these results are doubtful; see the notes after them.", "values": {"formation_energy_eV_per_atom": -0.678, "energy_above_hull_meV_per_atom": 143, "band_gap_eV": 0.58, "gap_is_direct": false, "least_direct_gap_eV": 0.59, "density_g_per_cm3": 6.11, "volume_Å3_per_atom": 9.7, "magnetic_order": "antiferromagnetic", "kind_of_order_is_decided_in_this_method": true, "net_moment_μB_per_formula_unit": 0.0, "dimensions_of_bonding": 3, "is_polar": false, "nearest_neighbours_Å": {"Cu–O": 1.82, "Ni–O": 2.08}, "neighbours": {"Cu1": "4 O (2 at 1.83 and 2 at 1.84 Å) and 2 Cu at 2.64 Å [CuO₄ square, angles 84 to 96°]", "Cu2": "4 O (2 at 1.82 and 2 at 1.87 Å) and 2 Cu at 2.68 Å [CuO₄ square, angles 87 to 93°]", "Ni": "6 O (2 at 2.08, 2 at 2.09 and 2 at 2.14 Å)", "O1": "2 Cu at 1.82 and 1.84 Å (115° apart) and 1 Ni at 2.14 Å", "O2": "2 Cu at 1.83 and 1.87 Å (110° apart) and 2 Ni at 2.08 and 2.09 Å"}, "shortest_distances_of_other_pairs_Å": {"Cu–Ni": 3.03, "Ni–Ni": 3.07}, "lowest_mixture_of_other_formulas": [{"formula": "CuO", "space_group": "C2/c", "share_of_atoms": 0.571, "formation_energy_eV_per_atom": -0.813, "structure_is_from": "the Materials Project"}, {"formula": "Ni7O8", "space_group": "Fm-3m", "share_of_atoms": 0.306, "formation_energy_eV_per_atom": -1.166, "structure_is_from": "our own calculations"}, {"formula": "O2", "share_of_atoms": 0.122}], "energy_above_that_mixture_meV_per_atom": 143}, "structure": {"cell": {"a": 7.344, "b": 9.612, "c": 5.283, "beta": 133.24}, "sites": [["Cu", "4a", 0, 0, 0], ["Cu", "4c", 0.25, 0.25, 0], ["Ni", "4e", 0, 0.4186, 0.25], ["O", "8f", 0.178, 0.1622, 0.6349], ["O", "8f", 0.1987, 0.4171, 0.7768]], "relaxed_in": "r²SCAN+U (U = 3 eV on Cu and 2.4 eV on Ni)", "before_relaxation": {"source": "a calculated one from the Materials Project", "space_group": "C2/c", "cell": {"a": 7.467, "b": 9.679, "c": 5.353, "beta": 133.37}, "sites": [["Cu", "4a", 0, 0, 0], ["Cu", "4c", 0.25, 0.25, 0], ["Ni", "4e", 0, 0.4169, 0.25], ["O", "8f", 0.177, 0.1633, 0.6335], ["O", "8f", 0.1982, 0.4184, 0.7771]]}}, "notes_on_the_results": {"notes": ["Another structure of this formula, one from the Materials Project in space group I4_1/a, lies 2 meV per atom above the crystal, which counts as a tie, and has nearly the same volume.", "Occupations of the d shells' natural orbitals, out of 1 for each spin, with U = 3 eV on Cu and 2.4 eV on Ni: Cu1, majority 1.00, 0.99 × 2, 0.97, 0.67 and minority 1.00, 0.99 × 2, 0.97, 0.66; Cu2, 0.99 × 3, 0.98, 0.66 in both spins; Ni, majority 1.00 × 2, 0.99, 0.98 × 2 and minority 0.99 × 3, 0.15, 0.13.", "The electrons with a U may settle in several states, and this is the lowest that a search found in this cell."]}, "run_times": {"relaxation_and_ground_state": ["r²SCAN+U single point, 5 runs (14 atoms): from 10 s (128 k-points, light settings) to 32 s (128 k-points, spin-polarised, light settings) on 4 vCPUs (AMD EPYC), summing to 91 s.", "r²SCAN+U single point, 13 runs (spin-polarised): from 9 s (28 atoms, 24 k-points, light settings) to 47 s (28 atoms, 144 k-points) on 16 vCPUs (AMD EPYC), summing to 3.8 min.", "r²SCAN+U search for the lowest filling of the orbitals, 2 runs (spin-polarised, light settings): 30 s (28 atoms, 12 k-points) and 41 s (14 atoms, 16 k-points) on 4 vCPUs (AMD EPYC).", "r²SCAN+U relaxation (14 atoms, 128 k-points, spin-polarised, 6 steps): 15 s on 16 vCPUs (AMD EPYC).", "r²SCAN+U single point with band energies, 3 runs (28 atoms, 144 k-points, spin-polarised): from 41 s (bands at 15 k-points) to 1.7 min (bands at 275 k-points) on 16 vCPUs (AMD EPYC), summing to 3.1 min.", "Together these used 2.1 vCPU-hours."]}}